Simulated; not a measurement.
{"property": "core-level binding energies and their shifts (XPS)", "surface": "bare TiN(100)", "species": "Hf(NMe2)4 (tetrakis(dimethylamido)hafnium), adsorbed whole. Its Hf is bonded to 1 N of the surface; 3 of its N are each bonded to 1 Ti of the surface.", "structure_from": "r²SCAN+rVV10 in our DFT code relaxed it, after a search with a learned potential. It's the lowest structure found in which the adsorbate stays whole, and its reactions, which may lead lower, weren't searched for. In that functional it lies at -3.03 eV from the clean slab and the free adsorbate.", "series": ["Core levels after adsorption of compounds of Hf on bare TiN(100), changing the ligands", "Core levels after adsorption of the compounds M(NMe2)4 on bare TiN(100), changing the central atom M", "Core levels after adsorption of Hf(NMe2)4 on the bare (100) faces of cubic nitrides and carbides, changing the compound", "Core levels after adsorption of Hf(NMe2)4 on the metals, nitrides and oxides that meet in selective deposition, changing the surface"], "slab": "The slab was cut from the bulk crystal, with 4 atomic layers. The lowest 2 are held at the bulk's places. Here its cell has 52 Ti, 56 N, Hf, 8 C and 24 H in all, on 1.16 nm², which makes 0.86 of the added species per nm².", "definition": "A binding energy is the energy that takes one electron out of that atom's core shell, with the other electrons relaxed and the nuclei held, as in the main line of an X-ray photoelectron spectrum (XPS). It counts from the Fermi level. For a shift from a gas, the clean face's work function is added. A shift is this line less the other, so that a positive one is a higher binding energy. Its initial-state part is the change in the depth of the shell's Kohn–Sham level without a hole, and its final-state part is the rest, which is negative where the hole is better screened. Satellites, multiplets and vibrations are left out.", "method": "Plane-wave PAW DFT in VASP 6.6.1, in r²SCAN, RPBE and PBEsol, all on that one structure, with a cutoff of 450 eV, real-space projectors, Gaussian smearing of 0.15 eV, a Γ-centred 3×3 mesh, and the Coulomb kernel cut off across the vacuum. The PAW files are Ti_sv, N_GW, Hf_sv_GW, C and H. Each energy is the difference of two self-consistent total energies, with and without the hole (ΔSCF). The hole is spherical and has no spin, and the rest of the core is frozen. The runs have no spin. The electron goes to the Fermi level. Our own classical correction, for a charge and its mirror image with the calculated dipole, takes out the repulsion of the hole's periodic images. Charges are Bader's, from critic2, and count the hole's own. They're only a rough guide to a shift, since a hole makes its atom's basin swell, and the border between two atoms of one element moves easily. So a species' gain of Bader electrons overstates what the hole draws from the slab, most of all where its atom is bonded to the surface. A bond here is a distance within about 0.4 Å of the sum of two covalent radii.", "scale": "The calculation gives only differences, so each functional is made to match one measured line of each element, which no shift depends on: Hf 4f7/2 at 14.2 eV from the Fermi level in hafnium (as given by the X-Ray Data Booklet); N 1s at 405.52 eV in NH3 gas (as given by Jana and Herbert, 2023); C 1s at 290.84 eV in CH4 gas (as given by Wang and Chong, 2025); Ti 2p3/2 at 453.8 eV from the Fermi level in titanium (as given by the X-Ray Data Booklet).", "known_errors": "Our lab check was on faces of metals, clean and with atoms or small molecules. r²SCAN missed 19 measured shifts of the substrate's own top atoms by 0.07 eV on average, or 20% of their mean size (RPBE by 0.06 eV and PBEsol by 0.06 eV), and by 0.1 at most, and had the right sign in 15 of the 15 of 0.2 eV or more. It missed 34 binding energies by 0.20 eV on average, or 0.05% (RPBE by 0.26 eV and PBEsol by 0.27 eV), and by 0.7 at most. In a change of those from one species or surface to another it missed by 0.29 eV, or 23% of the changes' mean size. That met our own marks. It had no case like this one, with such a species on this sort of substrate, so these values' errors may be larger. A transition metal's own line in a compound is less sure: r²SCAN missed 6 measured shifts of Ti, Cr, Fe and Co between gases by 0.45 eV on average, or 18% (HSE06 by 0.30 eV). The scale of Hf and Ti is set in a metallic crystal, and carries over to other materials less well. On such scales r²SCAN's binding energies of gases were off from measurements by -0.1 to +0.1 eV for Sn, -1.2 to -0.3 eV for Ti, -1.1 to -0.3 eV for Cr, +0.3 to +0.4 eV for Fe and +0.2 to +0.9 eV for Co (at most 0.3%), and no other element was tested. A distance between such a line and another element's has that error too, and shifts between like compounds should be surer. On the molecules by which we chose the PAW files, r²SCAN's shifts differed on average from those of all-electron PySCF, whose whole core relaxes, by 0.04 eV for Hf (2%; 3 molecules; 0.25 eV in the final-state part alone), 0.04 eV for N (1%; 8 molecules; 0.02 eV in the final-state part alone), 0.05 eV for C (1%; 10 molecules; 0.03 eV in the final-state part alone) and 0.09 eV for Ti (3%; 3 molecules; 0.10 eV in the final-state part alone). In tests on Al, Cu or Ru, a line moved by 0.02 eV on average and 0.07 at most with the holes twice as far apart, at the same coverage (6 holes, in PBEsol); by 0.01 eV on average and 0.02 at most with a finer k-mesh (6 holes, in PBEsol); by 0.04 eV on average and 0.14 at most with a cutoff of 600 eV and exact projectors (6 holes, in r²SCAN). At the top of a tall species the holes' distance moved one by 0.11 eV. No thicker slab of a metal was tested. No shift of a surface species from a free molecule was checked against measurements, and such a one also has the error of the face's vacuum level. The lines are for this coverage, and include the field of the species in the other cells. In three PBEsol tests outside metals, a quarter of the coverage moved a line by 0.14 to 0.37 eV, or 14 to 27% of the species' change to the vacuum level. A line also depends on its structure: bonds 0.02 Å shorter moved one molecule's Hf 4f by 0.22 eV.", "substrate": {"about": "Its own lines are of a hole in a supercell of 128 atoms of the bulk crystal, at the slab's calculated lattice. The scales' crystals have lattices of their own, so even a pure metal's line can differ a little from the one that sets its scale.", "binding_energy_eV": {"Ti 2p3/2": {"r²SCAN": 454.73, "RPBE": 454.75, "PBEsol": 454.76}, "N 1s": {"r²SCAN": 397.22, "RPBE": 397.22, "PBEsol": 397.43}}, "clean_face's_work_function_eV": {"r²SCAN": 2.71, "RPBE": 2.63, "PBEsol": 2.91}, "work_function_with_the_species_in_r²SCAN_eV": 2.37}, "lines": [{"line": "Hf 4f7/2", "atom": "Hf1", "which_is": "Hf in Hf(NMe2)4, bonded to 4 N, and to N of the surface", "atoms_like_it_with_itself": 1, "bond_lengths_ang": {"N": [2.1, 2.1, 2.19, 2.2], "surface N": [2.29]}, "height_over_the_clean_face's_outermost_heavy_atom_ang": 2.4, "binding_energy_eV": {"r²SCAN": 15.95, "RPBE": 15.8, "PBEsol": 15.66}, "shifts": [{"from": "free Hf(NMe2)4's Hf bonded to 4 N", "eV": {"r²SCAN": -1.53, "RPBE": -1.59, "PBEsol": -1.36}, "initial-state_part_in_r²SCAN_eV": 1.05, "final-state_part_in_r²SCAN_eV": -2.58}], "in_r²SCAN": {"bader_charge_without_and_with_the_hole_e": [2.3, 2.05], "species'_gain_of_bader_electrons_with_the_hole": 1.02, "correction_for_the_hole's_images_already_included_eV": 0.0}}, {"line": "N 1s", "atom": "N2", "which_is": "N in Hf(NMe2)4, bonded to 2 C and Hf, and to Ti of the surface", "atoms_like_it_with_itself": 2, "bond_lengths_ang": {"C": [1.46, 1.47], "Hf": [2.2], "surface Ti": [2.29]}, "height_over_the_clean_face's_outermost_heavy_atom_ang": 2.3, "doubt": "With a hole in every cell the work function is under 2 eV, so the species probably draws too many electrons. In one such test, putting the holes twice as far apart cut those by 30%, and the line by 0.11 eV.", "binding_energy_eV": {"r²SCAN": 399.21, "RPBE": 399.15, "PBEsol": 399.22}, "shifts": [{"from": "the substrate's own line", "eV": {"r²SCAN": 1.99, "RPBE": 1.93, "PBEsol": 1.79}, "initial-state_part_in_r²SCAN_eV": 0.7, "final-state_part_in_r²SCAN_eV": 1.29}, {"from": "free Hf(NMe2)4's N bonded to 2 C and Hf", "eV": {"r²SCAN": -1.04, "RPBE": -1.13, "PBEsol": -1.0}, "initial-state_part_in_r²SCAN_eV": 0.8, "final-state_part_in_r²SCAN_eV": -1.84}], "in_r²SCAN": {"bader_charge_without_and_with_the_hole_e": [-1.29, -1.22], "species'_gain_of_bader_electrons_with_the_hole": 0.56, "correction_for_the_hole's_images_already_included_eV": -0.03}}, {"line": "N 1s", "atom": "N3", "which_is": "N in Hf(NMe2)4, bonded to 2 C and Hf, and to Ti of the surface", "atoms_like_it_with_itself": 1, "bond_lengths_ang": {"C": [1.46, 1.46], "Hf": [2.1], "surface Ti": [2.39]}, "height_over_the_clean_face's_outermost_heavy_atom_ang": 2.3, "doubt": "With a hole in every cell the work function is under 2 eV, so the species probably draws too many electrons. In one such test, putting the holes twice as far apart cut those by 30%, and the line by 0.11 eV.", "binding_energy_eV": {"r²SCAN": 399.54, "RPBE": 399.46, "PBEsol": 399.57}, "shifts": [{"from": "the substrate's own line", "eV": {"r²SCAN": 2.32, "RPBE": 2.25, "PBEsol": 2.13}, "initial-state_part_in_r²SCAN_eV": 1.17, "final-state_part_in_r²SCAN_eV": 1.15}, {"from": "free Hf(NMe2)4's N bonded to 2 C and Hf", "eV": {"r²SCAN": -0.71, "RPBE": -0.81, "PBEsol": -0.66}, "initial-state_part_in_r²SCAN_eV": 1.27, "final-state_part_in_r²SCAN_eV": -1.98}], "in_r²SCAN": {"bader_charge_without_and_with_the_hole_e": [-1.3, -1.21], "species'_gain_of_bader_electrons_with_the_hole": 0.61, "correction_for_the_hole's_images_already_included_eV": -0.02}}, {"line": "C 1s", "atom": "C4", "which_is": "C in Hf(NMe2)4, bonded to 3 H and N", "atoms_like_it_with_itself": 8, "bond_lengths_ang": {"H": [1.09, 1.1, 1.1], "N": [1.46]}, "height_over_the_clean_face's_outermost_heavy_atom_ang": 3.0, "doubt": "With a hole in every cell the work function is under 2 eV, so the species probably draws too many electrons. In one such test, putting the holes twice as far apart cut those by 30%, and the line by 0.11 eV.", "binding_energy_eV": {"r²SCAN": 286.67, "RPBE": 286.55, "PBEsol": 286.44}, "shifts": [{"from": "free Hf(NMe2)4's C bonded to 3 H and N (the mean of 8 such atoms, at 290.92 eV in r²SCAN, which lie from 290.85 to 290.98)", "eV": {"r²SCAN": -1.54, "RPBE": -1.67, "PBEsol": -1.54}, "initial-state_part_in_r²SCAN_eV": 0.41, "final-state_part_in_r²SCAN_eV": -1.95}], "in_r²SCAN": {"bader_charge_without_and_with_the_hole_e": [0.4, -0.8], "species'_gain_of_bader_electrons_with_the_hole": 0.62, "range_of_the_like_atoms'_initial-state_shifts_from_this_one_eV": [-0.23, 0.24], "correction_for_the_hole's_images_already_included_eV": -0.02}}, {"line": "N 1s", "atom": "N5", "which_is": "N in Hf(NMe2)4, bonded to 2 C and Hf", "atoms_like_it_with_itself": 1, "bond_lengths_ang": {"C": [1.45, 1.45], "Hf": [2.1]}, "height_over_the_clean_face's_outermost_heavy_atom_ang": 4.5, "doubt": "With a hole in every cell the work function is under 2 eV, so the species probably draws too many electrons. In one such test, putting the holes twice as far apart cut those by 30%, and the line by 0.11 eV. The hole draws much of an electron from the slab, although it lies over 4 Å above the surface. That state may be weak in a spectrum, whose main line would then lie higher.", "binding_energy_eV": {"r²SCAN": 398.96, "RPBE": 398.84, "PBEsol": 398.97}, "shifts": [{"from": "the substrate's own line", "eV": {"r²SCAN": 1.74, "RPBE": 1.62, "PBEsol": 1.53}, "initial-state_part_in_r²SCAN_eV": 0.02, "final-state_part_in_r²SCAN_eV": 1.72}, {"from": "free Hf(NMe2)4's N bonded to 2 C and Hf", "eV": {"r²SCAN": -1.29, "RPBE": -1.43, "PBEsol": -1.26}, "initial-state_part_in_r²SCAN_eV": 0.12, "final-state_part_in_r²SCAN_eV": -1.41}], "in_r²SCAN": {"bader_charge_without_and_with_the_hole_e": [-1.31, -1.19], "species'_gain_of_bader_electrons_with_the_hole": 0.73, "correction_for_the_hole's_images_already_included_eV": -0.09}}, {"line": "Ti 2p3/2", "atom": "Ti6", "which_is": "surface Ti bonded to 5 N, and to N of the species", "atoms_like_it_with_itself": 1, "bond_lengths_ang": {"N": [2.06, 2.08, 2.13, 2.14, 2.21], "species N": [2.39]}, "height_over_the_clean_face's_outermost_heavy_atom_ang": -0.1, "binding_energy_eV": {"r²SCAN": 454.63, "RPBE": 454.64, "PBEsol": 454.65}, "shifts": [{"from": "the substrate's own line", "eV": {"r²SCAN": -0.1, "RPBE": -0.11, "PBEsol": -0.11}, "initial-state_part_in_r²SCAN_eV": -0.13, "final-state_part_in_r²SCAN_eV": 0.03}], "in_r²SCAN": {"bader_charge_without_and_with_the_hole_e": [1.76, 1.39], "correction_for_the_hole's_images_already_included_eV": 0.0}}, {"line": "Ti 2p3/2", "atom": "Ti7", "which_is": "surface Ti bonded to 5 N, and to N of the species", "atoms_like_it_with_itself": 2, "bond_lengths_ang": {"N": [2.08, 2.09, 2.12, 2.16, 2.17], "species N": [2.29]}, "height_over_the_clean_face's_outermost_heavy_atom_ang": 0.0, "binding_energy_eV": {"r²SCAN": 454.91, "RPBE": 454.9, "PBEsol": 454.9}, "shifts": [{"from": "the substrate's own line", "eV": {"r²SCAN": 0.19, "RPBE": 0.14, "PBEsol": 0.14}, "initial-state_part_in_r²SCAN_eV": 0.28, "final-state_part_in_r²SCAN_eV": -0.09}], "in_r²SCAN": {"bader_charge_without_and_with_the_hole_e": [1.87, 1.49], "correction_for_the_hole's_images_already_included_eV": 0.0}}, {"line": "N 1s", "atom": "N8", "which_is": "surface N bonded to 5 Ti, and to Hf of the species", "atoms_like_it_with_itself": 1, "bond_lengths_ang": {"Ti": [2.16, 2.16, 2.19, 2.21, 2.21], "species Hf": [2.29]}, "height_over_the_clean_face's_outermost_heavy_atom_ang": 0.1, "binding_energy_eV": {"r²SCAN": 397.21, "RPBE": 397.2, "PBEsol": 397.4}, "shifts": [{"from": "the substrate's own line", "eV": {"r²SCAN": 0.0, "RPBE": -0.02, "PBEsol": -0.03}, "initial-state_part_in_r²SCAN_eV": 0.03, "final-state_part_in_r²SCAN_eV": -0.03}], "in_r²SCAN": {"bader_charge_without_and_with_the_hole_e": [-1.86, -1.54], "correction_for_the_hole's_images_already_included_eV": 0.0}}], "agreement_of_the_functionals": {"shifts_whose_sign_they_agree_on": 10, "shifts_whose_sign_they_disagree_on": 0, "other_shifts_within_0.1_eV_of_zero_in_one_or_more": 1, "their_mean_span": "0.14 eV, or 12% of the shifts' mean size"}, "clean_face's_top_atoms'_binding_energies_in_r²SCAN_eV": ["N bonded to 5 Ti, 0.0 Å deep: 396.83", "Ti bonded to 5 N, 0.2 Å deep: 454.80", "N bonded to 6 Ti, 2.2 Å deep: 397.44", "Ti bonded to 6 N, 2.2 Å deep: 454.55"], "structure": {"about": "In Å, with z along the outward normal. The atoms with lines are numbered, and the rest of the species and the slab's nearest atoms follow.", "cell_ang": [[10.77, 0.0, 0.0], [0.0, 10.77, 0.0], [0.0, 0.0, 23.0]], "atoms": ["Hf1 0.00 0.00 0.00", "N2 0.40 2.16 -0.12", "N3 -2.05 -0.42 -0.11", "C4 0.67 -3.03 0.57", "N5 0.13 0.03 2.09", "Ti6 -1.66 -0.34 -2.47", "Ti7 0.13 2.21 -2.39", "N8 0.49 0.09 -2.24", "C 1.70 2.56 0.39", "C -0.59 3.00 0.56", "H 1.98 3.58 0.05", "H 1.70 2.58 1.49", "H 2.50 1.90 0.05", "H -0.64 2.77 1.64", "H -1.58 2.88 0.13", "H -0.31 4.06 0.45", "C -2.55 -1.74 0.28", "C -3.07 0.56 0.29", "H -3.54 -1.91 -0.18", "H -1.88 -2.53 -0.04", "H -2.70 -1.82 1.37", "H -2.83 1.55 -0.10", "H -3.18 0.62 1.38", "H -4.05 0.26 -0.12", "C 2.50 -1.59 0.40", "N 1.17 -1.85 -0.13", "H 2.89 -0.61 0.07", "H 3.24 -2.33 0.06", "H 2.50 -1.60 1.50", "H -0.26 -3.39 0.12", "H 1.40 -3.85 0.49", "H 0.49 -2.83 1.64", "C 1.33 0.34 2.84", "C -0.93 -0.23 3.05", "H 2.18 0.54 2.19", "H 1.19 1.23 3.48", "H 1.61 -0.49 3.51", "H -1.87 -0.46 2.55", "H -0.69 -1.08 3.71", "H -1.11 0.64 3.70", "N -3.68 -0.75 -2.46", "N -1.56 -0.32 -4.54", "N -0.31 4.25 -2.40", "N 2.19 2.58 -2.46", "N 0.10 2.15 -4.52", "N -2.00 1.76 -2.41", "N -1.16 -2.42 -2.41", "Ti 0.96 -2.02 -2.39", "Ti 0.48 0.09 -4.43", "Ti 2.64 0.51 -2.55", "Ti -3.23 -2.84 -2.56", "N 3.01 -1.57 -2.46", "Ti -4.08 1.35 -2.56", "Ti 1.76 4.66 -2.57", "Ti -3.61 -0.73 -4.56", "N 1.35 -4.06 -2.40", "Ti -0.73 -4.48 -2.56", "Ti -1.95 1.73 -4.53", "Ti 3.42 -3.64 -2.57", "Ti -1.13 -2.37 -4.53", "Ti -2.39 3.82 -2.56", "Ti -0.32 4.20 -4.55", "Ti 2.14 2.56 -4.56", "N 0.92 -1.98 -4.52"]}, "run_times": ["the ground state of a slab in VASP, in PBEsol and then RPBE and then r²SCAN (141 atoms): 4,644 s on 16 vCPUs (AMD EPYC).", "a core hole of a slab in VASP, in PBEsol and then RPBE and then r²SCAN, 8 runs (141 atoms): 2,567 to 6,692 s each on 16 vCPUs (AMD EPYC, Intel Xeon)."]}